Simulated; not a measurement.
{"formula": "TlEuMo2O8", "space_group": "Pbcn", "property": "magnetic ground state among collinear orders", "method": {"name": "r²SCAN", "program": "dft", "known_error": "On compounds whose moments are Eu's in our tests, it told rightly whether a magnet has a net moment or is an antiferromagnet in 40 of 65, gave a net moment to 25 of the 51 antiferromagnets, and gave moments to all 6 that have no magnetic order. Its competing phases and elements may have used any of our builds. Put on one zero, their energies agreed within 0.13 meV per atom in nine of ten, but about one magnetic run in fifty ended in another state."}, "notes": ["The moments are spins alone, and a site's is that within a sphere whose radius is about 0.4 of its atom's shortest bond.", "The values with spin–orbit coupling rest on a further run, with no atom moved and the spins started along c. All the others leave it out.", "r²SCAN puts Eu's filled 4f levels too high, which narrows the gap of a compound of divalent Eu or closes it, and its volume can be 5% too small. It also binds trivalent Eu too weakly, by about 0.6 eV for each Eu atom beyond its usual error, in our test against measurement.", "Beside the open 4f shell of trivalent Ce, Eu or Yb, the gap in r²SCAN usually opens at the 4f levels, and was 4 to 8 times too narrow in our tests on five oxides."], "caution": "Some of these results are doubtful; see the notes after them.", "values": {"magnetic_order": "ferromagnetic", "kind_of_order_is_decided_in_this_method": false, "net_moment_μB_per_formula_unit": 6.0, "magnetisation_T": 0.36, "site_moments_μB": {"Eu": 5.94}, "with_spin_orbit": {"sizes_of_spin_moments_μB": {"Eu": 5.91}, "net_spin_moment_μB_per_formula_unit": 5.98}, "without_it_on_the_same_k_points": {"sizes_of_spin_moments_μB": {"Eu": 5.94}, "net_spin_moment_μB_per_formula_unit": 6.0}, "list_of_orders": [{"order": "parallel spins", "energy_meV_per_magnetic_atom": 0}, {"order": "spins opposed in none of the Eu–Eu pairs at 4.04 Å and half at 9.70 Å", "energy_meV_per_magnetic_atom": 0.0}, {"order": "spins opposed in none of the Eu–Eu pairs at 4.04 Å and all at 9.70 Å", "energy_meV_per_magnetic_atom": 0.0}, {"order": "spins opposed in half of the Eu–Eu pairs at 4.04 Å and none at 9.70 Å", "energy_meV_per_magnetic_atom": 0.6}, {"order": "spins opposed in all of the Eu–Eu pairs at 4.04 Å and half at 9.70 Å", "energy_meV_per_magnetic_atom": 1.1}]}, "structure": {"cell": {"a": 5.148, "b": 18.705, "c": 8.063}, "sites": [["Tl", "4c", 0, 0.2308, 0.25], ["Eu", "4c", 0, 0.9926, 0.25], ["Mo", "8d", 0.0197, 0.4, 0.5195], ["O", "8d", 0.1077, 0.3146, 0.9736], ["O", "8d", 0.224, 0.4003, 0.3439], ["O", "8d", 0.2378, 0.4086, 0.6922], ["O", "8d", 0.2448, 0.4653, 0.005]], "relaxed_in": "r²SCAN", "starting_structure": "a calculated one from the Materials Project"}, "ground_state": {"method": "r²SCAN", "program": "dft", "energy_above_hull_meV_per_atom": 0}, "notes_on_the_results": {"notes": ["By their coarse meshes of k-points, the list's energies can be several meV off.", "Its Eu has a moment of about 6 μB, which marks it as trivalent, or nearly so. The real trivalent ion has no moment in its ground state, since its orbital moment, which is left out here, cancels its spin. r²SCAN also puts its one empty majority-spin 4f level at or just above the Fermi level, which closes any real gap or makes it far too narrow.", "The magnetic order is undecided, since the lowest states are too close to rank with confidence. One of them has opposed spins and no net moment, and the values are for another.", "This is the lowest state found from 12 collinear starts. The list's distances and energies, per Eu, are from rougher runs with fewer k-points, on the structure relaxed from parallel spins. With the full k-points, and relaxed only where that promised a gain, the best other state (spins opposed in none of the pairs at 4.04 Å and all at 9.70 Å) lies within 0.1 meV per Eu of it. An order that turns over less often, as with two layers up and two down, or unevenly, as with one spin in four, lies closer to parallel spins, at 0.0 meV per Eu with the full k-points, but isn't counted as the best other state. In the rougher runs, an opposed order at +0.8 meV per Eu has a gap in r²SCAN that is 0.09 eV wider than parallel spins'. The list leaves out further states, from +0.6 up.", "The ground state's band edges weren't searched for again with spin–orbit coupling, so its gap with that may be too wide."]}}